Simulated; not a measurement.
{"property": "capture of carriers at a defect's level", "host": "zinc-blende GaAs", "formula": "GaAs", "space_group": "F-43m", "defect": "N on a site of As next to an interstitial H", "symbol": "N_As–H_i", "level": "(+1/0)", "series": ["Capture at the levels of N_As–H_i in zinc-blende GaAs", "Capture at the (+1/0) level of N_As in zinc-blende GaAs, alone and with a neighbouring defect", "Capture at the (+1/0) level of H_i in zinc-blende GaAs, alone and with a neighbouring defect"], "method": "Every value is calculated by DFT, and not measured, in our plane-wave PAW DFT code. Each is under its method's name: the screened hybrid HSE06; DD-r²SCAN, which is r²SCAN with a share of 1/ε∞ = 0.086 of unscreened exact exchange; the middle-range hybrid HISS; or plain r²SCAN, whose gap is too narrow. The cell has 216 sites, on r²SCAN's lattice, with one mean-value k-point and smooth cutoffs centred on 480 eV (HSE06 and HISS) and 510 eV (DD-r²SCAN and r²SCAN). The defect's runs and the band edges take large frozen cores for As. Each charge's start came from a search of many sites, shapes and spins in r²SCAN and HSE06, on an earlier build. HSE06 relaxed those starts. To find two states that a downhill path joins, one charge's structure is then given the other charge and relaxed. Each method relaxed both states at those spins, and followed each along the line through the minima, with closed shells kept unpolarised. Lower electronic states were searched for at both minima's structures, and not at the other points. The points take a looser SCF tolerance than the default, which moved a test's energy by under 0.2 meV. Where the carrier leaves its orbital on the defect, the difference of the two curves is extended as a straight line. Levels have Kumagai and Oba's correction (Phys. Rev. B 89, 195205), and count from that method's own band edges. The ions beyond the cell are added, as a second vibration that a point charge displaces, to the relaxation energies, Huang–Rhys factors, light, barriers and cross-sections. Cross-sections follow Alkauskas, Yan and Van de Walle (Phys. Rev. B 90, 075202), on each method's anharmonic curves. All take HSE06's electron–phonon coupling with the bands within 26 meV of the edge, uncorrected for the cell's charge, and a point charge's Sommerfeld factor at HSE06's harmonic mean mass. That analysis is by our own code. There is no spin–orbit coupling, dispersion term, vibrational entropy or narrowing of the gap by vibrations.", "lab_check": {"result": "This kind missed most of the marks that were set before it was compared with measurements. Only its levels passed. The figures are HSE06's, mostly for Si, Ge and GaN, and no gate oxide or silicon nitride was checked.", "levels": "Passed in HSE06 and DD-r²SCAN, and missed in the other two. 55 of 57 were found, and missed by 0.13 eV on average (10% of the gap), and by up to 0.67. DD-r²SCAN's missed by 0.13, HISS's by 0.18 and r²SCAN's by 0.28. Differences within a host missed by 0.14 eV, which is 90% of their mean size, though those over 0.2 eV had the right sign in 93% of pairs. The only three in oxides (Ga₂O₃ and ZnO) were all about 0.4 eV too shallow (34 to 71% of their depth). HSE06's gaps of GaN and AlN are 8% too narrow, and the other hybrids' 5 to 16% too wide. Oxides' gaps may be further off.", "relaxation_energies": "Missed. 20 were too large by 0.17 eV on average (53% of the measured mean), as an offset and not a factor, and the other hybrids' were larger still. In GaN about 0.07 eV of that comes from how the measured ones are defined. Changes within a host were good to 28%, and those over 0.1 eV had the right sign in 96% of pairs. Ten phonon energies were 37% too low, largely as they leave out the ions beyond the cell.", "light": "Missed. All 16 energies were too low, by 0.45 eV on average (17%; DD-r²SCAN's missed by 12% and HISS's by 11%) and by up to 1.3 in ZnO, though changes over 0.2 eV within a host all had the right sign. Ten widths in GaN were within 11% on average, but their order was unreliable.", "cross_sections": "Missed badly. 30 of 44 got a value. The 16 that release under three times their relaxation energy were off by a median factor of 10, and by up to 10⁵. The other 14 were off by a median factor of about 6,000, and by up to 10¹⁰ or more, nearly all too low, as were all 7 at attractive centres.", "barriers": "Missed. The cross-sections' own had a value for only 11, which missed by 0.02 eV on average, or as much as their size. Of the 16 classical barriers on the curves, 8 were under 0.1 eV, and the rest were 0.12 to 2.3 eV. So a high barrier or a small cross-section here doesn't show that the real capture is slow."}, "known_error": "A random sample, of 69 levels of 25 defects, was repeated in HSE06 in a cell about twice as large, at one k-point. In gaps over 2 eV the levels moved by 0.3% of the gap on average, the relaxation energies by 1.5% of their mean and the barriers by 5% of theirs. In narrower gaps those were 1.3%, 7% and 27%, the last mostly in a few cases. Cross-sections typically moved under twofold, but at worst by over 10⁵ (in Ge). By the later, fuller set of those repeats, about one in nine distances between the minima, and one in seven Huang–Rhys factors, moved by 10% or more. Searching 26 crossings in all coordinates changed their barriers by about 20% of their mean, and lowered 5 by over 0.1 eV. In a small cell, VASP's HSE06 repeated 172 sums of the two relaxation energies to 0.3% of their mean in the wider gaps, and to 0.5% in the narrower. In one more it ended in another electronic state, and was 55% higher. A barrier that rests on an extended curve is rough. Searching 61 defects again, with three times the random moves, found a lower state at 7 of their 183 stable charges (4%).", "definitions": "Q is the mass-weighted distance along the straight line from the higher charge's minimum (x = 0) to the lower's (x = 1). A charge's relaxation energy is its energy at the other's structure above its own minimum. Its phonon energy is from the cell's curvature along Q about that minimum, and its Huang–Rhys factor counts the phonons in its relaxation. A barrier on the curves is the least classical energy at which the two states meet, with the carrier at its band's edge. Tunnelling or a crossing off the line can make a real activation energy far lower, and a repulsive centre's field adds to it. Marcus's is (released − λ)²/4λ, for the mean relaxation energy λ, where the two are within twofold. A capture is inverted if it releases more than the final charge's relaxation energy. Light's energies are vertical ones, between the level and that band's edge. They're given where they lie in the gap and both charges keep the carrier on the defect, and don't show that it glows. A width is at half height, for a Gaussian. It takes one vibration along the line for all those in the cell, and so is narrower than they would give wherever soft and stiff ones both take part. A cross-section is for direct capture by many phonons alone, into one final structure, and is the coefficient over √(3kT/m), with the density-of-states mass. It leaves out capture through excited or hydrogen-like states, other vibrations, Auger capture and light, so a real one can be far larger. The carrier is taken to be in its band, though many oxides trap holes by themselves. A host's atom between the sites, with an empty site beside it, has sometimes just swung aside by about 1 Å, with its bonds whole. A small v is a vacancy.", "notes_with_values_in_HSE06_unless_they_name_another_method": ["Some of these results are doubtful; see the notes after them."], "band_gap_eV": {"HSE06": 1.35, "DD-r²SCAN": 1.35, "HISS": 1.72, "r²SCAN": 0.96}, "level_above_valence_band_eV": {"HSE06": 1.01, "DD-r²SCAN": 0.93, "HISS": 1.19, "r²SCAN": 0.72}, "distance_between_the_minima_u½Å": {"HSE06": 4.02, "DD-r²SCAN": 3.98, "HISS": 3.93, "r²SCAN": 3.91}, "longest_move_of_an_atom_Å": {"HSE06": 0.44, "DD-r²SCAN": 0.44, "HISS": 0.43, "r²SCAN": 0.43}, "part_of_each_relaxation_energy_from_ions_beyond_the_cell_eV": 0.01, "states": [{"charge": 1, "net_spin_μB": 0, "structure_in_HSE06": "One H lies between the sites, with 1 N at 1.02 Å and 4 Ga at 2.48 to 2.54 Å. One N lies 0.45 Å from a 4-fold site of As, with 1 H at 1.02 Å and 3 Ga at 2.06 Å. Those two atoms are 1.02 Å apart.", "relaxation_energy_eV": {"HSE06": 0.45, "DD-r²SCAN": 0.45, "HISS": 0.5, "r²SCAN": 0.41}, "phonon_energy_meV": {"HSE06": 15, "DD-r²SCAN": 15, "HISS": 16, "r²SCAN": 15}, "Huang_Rhys_factor": {"HSE06": 30.0, "DD-r²SCAN": 29.0, "HISS": 30.0, "r²SCAN": 27.0}}, {"charge": 0, "net_spin_μB": 1, "structure_in_HSE06": "One H lies between the sites, with 1 N at 1.04 Å and 4 Ga at 2.19 to 2.44 Å. One N lies 0.56 Å from a 4-fold site of As, with 1 H at 1.04 Å and 3 Ga at 2.04 Å. Those two atoms are 1.04 Å apart.", "relaxation_energy_eV": {"HSE06": 0.34, "DD-r²SCAN": 0.37, "HISS": 0.38, "r²SCAN": 0.33}, "phonon_energy_meV": {"HSE06": 16, "DD-r²SCAN": 17, "HISS": 17, "r²SCAN": 16}, "Huang_Rhys_factor": {"HSE06": 21.0, "DD-r²SCAN": 22.0, "HISS": 22.0, "r²SCAN": 20.0}}], "electron_capture": {"reaction": "N_As–H_i(+1) + e⁻ → N_As–H_i(0)", "centre": "attractive", "energy_released_eV": {"HSE06": 0.34, "DD-r²SCAN": 0.42, "HISS": 0.53, "r²SCAN": 0.23}, "barrier_rests_on_an_extended_curve_in": "DD-r²SCAN and HISS", "barrier_on_the_curves_eV": {"HSE06": 0.0, "DD-r²SCAN": 0.0, "HISS": "0.0 to 0.1, by where the extension begins", "r²SCAN": 0.01}, "Marcus's_barrier_eV": {"HSE06": 0.0, "DD-r²SCAN": 0.0, "HISS": 0.0, "r²SCAN": 0.01}, "emitted_light_eV": {"HISS": 0.15}, "its_width_at_0_K_eV": {"HISS": 0.12}, "absorbed_light_that_frees_the_carrier_eV": {"HSE06": 0.79, "DD-r²SCAN": 0.87, "HISS": 1.03, "r²SCAN": 0.64}, "direct_multiphonon_cross_section_at_300_K_cm²": {"HSE06": 5.5e-13, "DD-r²SCAN": 5.1e-13, "r²SCAN": 1.8e-13}, "its_range_among_the_hybrids_in_decades": 0.0, "in_HSE06": {"coupling_eV_per_u½Å": 0.048, "coupling_taken_at": "N_As–H_i(0)", "Sommerfeld_factor_at_300_K": 3.2, "coefficient_at_300_K_cm³_per_s": 2.6e-05, "cross_section_cm²": {"150 K": 1.4e-12, "450 K": 3.2e-13}, "its_activation_energy_near_300_K_eV": -0.04}}, "hole_capture": {"reaction": "N_As–H_i(0) + h⁺ → N_As–H_i(+1)", "centre": "neutral", "energy_released_eV": {"HSE06": 1.01, "DD-r²SCAN": 0.93, "HISS": 1.19, "r²SCAN": 0.72}, "barrier_rests_on_an_extended_curve_in": "DD-r²SCAN and r²SCAN", "barrier_on_the_curves_eV": {"HSE06": 0.26, "DD-r²SCAN": 0.21, "HISS": 0.37, "r²SCAN": 0.08}, "Marcus's_barrier_eV": {"HSE06": 0.24, "DD-r²SCAN": 0.17, "HISS": 0.32, "r²SCAN": 0.08}, "emitted_light_eV": {"HSE06": 0.56, "DD-r²SCAN": 0.48, "HISS": 0.69, "r²SCAN": 0.32}, "its_width_at_0_K_eV": {"HSE06": 0.19, "DD-r²SCAN": 0.19, "HISS": 0.21, "r²SCAN": 0.18}, "absorbed_light_that_frees_the_carrier_eV": {"DD-r²SCAN": 1.3, "HISS": 1.57}, "direct_multiphonon_cross_section_at_300_K_cm²": {"HSE06": 3.5e-18, "DD-r²SCAN": 1.5e-17, "HISS": 1.8e-19, "r²SCAN": 3.9e-16}, "its_range_among_the_hybrids_in_decades": 1.9, "in_HSE06": {"coupling_eV_per_u½Å": 0.019, "coupling_taken_at": "N_As–H_i(0)", "Sommerfeld_factor_at_300_K": 1.0, "coefficient_at_300_K_cm³_per_s": 5.3e-11, "cross_section_cm²": {"150 K": 5.6e-20, "450 K": 2.8e-17}, "its_activation_energy_near_300_K_eV": 0.15}}, "agreement_between_methods": {"the_level_lies": {"in the gap's upper half": "HSE06, DD-r²SCAN, HISS and r²SCAN"}, "the_lower_barrier_on_the_curves_is": {"the electron's": "HSE06, DD-r²SCAN and r²SCAN"}, "the_electron's_capture_is": {"not inverted": "HSE06 and r²SCAN", "inverted": "DD-r²SCAN and HISS"}, "the_hole's_capture_is": {"inverted": "HSE06, DD-r²SCAN, HISS and r²SCAN"}, "range_of_λ_among_the_hybrids_as_percent_of_its_mean": 10}, "atoms_in_HSE06": {"orbital_that_takes_the_carrier": "By Löwdin's projections at x = 0.5 and one k-point, which can make like atoms differ, it has 45% on Ga4 (mostly p) and 6% on N1 (mostly s), and 8% on the half of the atoms that is furthest from the defect.", "bonds_and_near_distances_that_change_most_Å_from_+1_to_0": ["As3–Ga4 2.388 → 2.434", "Ga6–As2 2.486 → 2.442", "Ga5–As1 2.486 → 2.442", "As3–Ga7 2.486 → 2.442", "As2–Ga4 2.388 → 2.431", "Ga4–As1 2.388 → 2.431"], "columns": "atom | place at x = 0, in Å from the defect's middle | move to x = 1, in Å | moments at x = 0 and 1, in μB | Bader charges likewise", "nearest_atoms": ["N1 | 0.29 0.30 0.29 | 0.06 0.06 0.06 | 0.00 0.08 | -1.40 -1.44", "H1 | -0.29 -0.30 -0.29 | 0.05 0.05 0.05 | 0.00 0.07 | 0.31 0.30", "Ga1 | -1.10 1.37 1.36 | 0.02 0.01 0.01 | 0.00 0.02 | 1.03 1.04", "Ga2 | 1.36 1.37 -1.10 | 0.01 0.01 0.02 | 0.00 0.02 | 1.03 1.04", "Ga3 | 1.37 -1.10 1.37 | 0.01 0.02 0.01 | 0.00 0.02 | 1.03 1.04", "Ga4 | -1.76 -1.75 -1.76 | 0.26 0.25 0.26 | 0.00 0.36 | 0.73 0.55", "As1 | 0.06 -2.85 -2.85 | -0.05 0.00 0.00 | 0.00 0.06 | -0.81 -0.81", "As2 | -2.85 -2.85 0.06 | 0.00 0.00 -0.05 | 0.00 0.06 | -0.81 -0.81", "As3 | -2.86 0.06 -2.86 | 0.00 -0.05 0.00 | 0.00 0.06 | -0.81 -0.82", "Ga5 | -1.41 -4.27 -4.27 | 0.01 0.01 0.01 | 0.00 0.03 | 0.80 0.81", "Ga6 | -4.27 -4.27 -1.41 | 0.01 0.01 0.01 | 0.00 0.03 | 0.80 0.81", "Ga7 | -4.27 -1.41 -4.27 | 0.01 0.01 0.01 | 0.00 0.02 | 0.80 0.81"]}, "curves_in_HSE06": {"columns": "x | Q in u½Å | the cell's energy in eV above its own minimum, of N_As–H_i(+1) | of N_As–H_i(0). Brackets mark a point that the curve leaves out, as one charge's electrons are changing their state there or before it, and a dash one that wasn't obtained.", "points": ["-2.43 | -9.76 | 2.578 | –", "-1.78 | -7.14 | 1.396 | –", "-1.17 | -4.70 | 0.603 | (0.713)", "-0.57 | -2.28 | 0.141 | (0.512)", "0.00 | 0.00 | 0.000 | 0.325", "0.25 | 1.00 | 0.027 | 0.213", "0.50 | 2.01 | 0.109 | 0.107", "0.75 | 3.01 | 0.245 | 0.029", "1.00 | 4.02 | 0.438 | 0.000", "1.56 | 6.26 | 1.078 | 0.178", "2.01 | 8.07 | 1.802 | 0.624", "2.47 | 9.93 | (2.743) | 1.423", "2.94 | 11.79 | – | 2.642"]}, "host_crystal": {"primitive_cell_Å": ["2.8340 -2.8341 0.0000", "-2.8340 0.0000 -2.8340", "2.8340 2.8341 0.0000"], "supercell_matrix": [[3, 6, 3], [3, 0, 3], [3, 0, -3]], "nearest_image_Å": 17, "means_over_directions_in_r²SCAN": {"optical_permittivity": 11.67, "static_permittivity": 13.6, "mean_longitudinal_optical_phonon_meV": 36}, "masses_of_one_band_and_valley_in_HSE06": {"electron": {"density_of_states": 0.061, "harmonic_mean": 0.061}, "hole": {"density_of_states": 0.58, "harmonic_mean": 0.13}}}, "notes_on_the_results": {"notes_with_values_in_HSE06_unless_they_name_another_method": ["In this host bonds that should be equal can come out slightly unequal. "]}, "run_times": ["HSE06 relaxation and search for lower electronic states in our DFT code, 3 runs (217 atoms): 42 to 55 s each on one H100.", "HSE06 in our DFT code: both charges' relaxations, the points of both curves, and the searches for lower electronic states (217 atoms): 412 s on one H100.", "HSE06 relaxation of the perfect supercell, and band edges in the primitive cell, in our DFT code (216 atoms): 14 s on one H200.", "HSE06 electron–phonon couplings with the band edges in our DFT code (217 atoms): 482 s on one H100.", "DD-r²SCAN in our DFT code: both charges' relaxations, the points of both curves, and the searches for lower electronic states (217 atoms): 473 s on one H100.", "DD-r²SCAN relaxation of the perfect supercell, and band edges in the primitive cell, in our DFT code (216 atoms): 17 s on one H100.", "HISS in our DFT code: both charges' relaxations, the points of both curves, and the searches for lower electronic states (217 atoms): 513 s on one H100.", "HISS relaxation of the perfect supercell, and band edges in the primitive cell, in our DFT code (216 atoms): 37 s on one H100.", "r²SCAN in our DFT code: both charges' relaxations, the points of both curves, and the searches for lower electronic states (217 atoms): 3,191 s on 32 vCPUs (AMD EPYC 9755).", "r²SCAN relaxation of the perfect supercell, and band edges in the primitive cell, in our DFT code (216 atoms): 69 s on 32 vCPUs (AMD EPYC 9755)."]}